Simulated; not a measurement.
{"reaction": "SiCl3(StBu) → SiCl3(SH) + Me2C=CH2", "what": "Loss of an alkene from StBu in (tert-butanethiolato)trichlorosilane, in the gas", "ligands": {"StBu": "tert-butanethiolato", "SH": "sulfanyl"}, "about": "Each species is calculated as one uncharged molecule in vacuum, in its lowest form found, whatever its form in a real solid, liquid or vapour. Molecules are chosen to fill series, and some have never been made.", "series": ["Loss of an alkene from StBu in MCl3(StBu), in the gas", "Loss of an alkene from X in SiCl3X, in the gas", "Loss of an alkene from StBu in Si(StBu)Z3, in the gas"], "method": {"program": "The DFT code, in Gaussian basis sets, with all electrons and scalar relativity (X2C).", "structures": "Shapes, conformers and spins were searched with the learned potential OrbMol-v2. The lowest few of each spin were then relaxed in PBE0-D3(BJ), which also gave the harmonic vibrations. That used x2c-TZVPPall on C and H, and the energies' basis on other atoms.", "energies": "Single points on those structures, each with a search for lower electronic states, in x2c-TZVPPall (quadruple zeta from K on) with added diffuse functions, and with no counterpoise correction. Open shells are unrestricted, and so is a singlet where that lowers it. Each species has the spin that is lowest in ωB97M-V, which is the main method. ωB97M(2) is a double hybrid.", "CCSD(T)": "On restricted Hartree–Fock orbitals, in x2c-TZVPPall, plus MP2's change on going to x2c-QZVPPall with added diffuse functions. Hf to Hg instead have cc-pwCVTZ-PP and cc-pwCVQZ-PP, with core potentials. The valence is correlated, with any shells just under it, and the rest is frozen. It isn't extrapolated to a complete basis.", "thermal_terms": "An ideal gas at 1 bar, of rigid rotors with PBE0-D3(BJ)'s unscaled harmonic vibrations. The entropy of modes under about 100 cm⁻¹ is damped by Grimme's formula. Only one conformer counts, so entropies and free energies of floppy molecules are rough. All the methods share these terms, and the spin–orbit shift.", "charges_and_bond_orders": "Intrinsic charges and spin populations come from the DFT code's own form of intrinsic atomic orbitals, and bond orders are Wiberg–Mayer indices in similar orbitals.", "spin_orbit_coupling": "Only degenerate radicals' first-order lowering is counted, from their PBE0 orbitals, or for a free atom from the DFT code's built-in PBE atom."}, "check_against_measurements": "This kind of step is unchecked, as the check had no such case. On 16 measured enthalpies of reductive elimination (of H2, CH4, SiH4 or a halogen, mostly from groups 13 and 14), ωB97M-V is off by a mean of 11 kJ/mol (3.7%), and passes the marks that were set beforehand.", "check_of_the_search": "Of 139 random reactions that were searched again, with 2.5 times the effort and other random starts, 0 of 263 species and 2 of 32 saddles came out over 4 kJ/mol lower. The largest fall in a barrier was 41 kJ/mol (13%). The reaction enthalpies moved by a mean of 0.1 kJ/mol (0.04%). That leaves out 1 whose repeat hadn't ended.", "products_less_reactants": {"enthalpy_at_298_K_kJ_per_mol": {"ωB97M-V": 77.4, "PBE0-D3(BJ)": 86.4, "r²SCAN-D4": 78.1, "ωB97M(2)": 81.3, "CCSD(T)": 77.8}, "agreement": "The 5 values agree on its sign. They span 9 kJ/mol, or 12% of ωB97M-V's.", "its_parts_kJ_per_mol": {"ωB97M-V electronic energy": 92.7, "spin–orbit shift": 0.0, "PBE0-D3(BJ) zero-point energy": -17.6, "heating to 298 K": 2.3}, "PBE0-D3(BJ)_entropy_at_298_K_J_per_mol_K": 189, "ωB97M-V_Gibbs_energy_at_1_bar_kJ_per_mol": {"298 K": 21, "500 K": -19, "700 K": -59}, "D3(BJ)_dispersion's_part_of_PBE0's_value_kJ_per_mol": 21.7}, "barrier": {"path": "One step, in the reactant's spin, in which a hydrogen moves from the alkyl group's second carbon to the ligand's donor atom, whose bond to that group breaks. No other mechanism was searched, and one may be faster.", "search": "It's the lowest found in 16 tries with the learned potential OrbMol-v2, refined in PBE0-D3(BJ). Only the potential's own saddle, which lies close by, was followed downhill to both sides.", "check_against_measurements": "This kind of step is unchecked, as the check had no such case. A check on 9 measured activation energies (of β-hydride elimination from alkyls of B, Al and Ga, and of the decay of SiH4, Si2H6 and GeH4) missed its marks, as only 5 gave a saddle in PBE0. With ωB97M-V added for such saddles, 9 of the same cases give one, and ωB97M-V is off by a mean of 10 kJ/mol (6.3%), and most on Si2H6, whose saddle lies under its products. Its changes between like molecules are 83% off, and too few are clear for a verdict.", "from_the_separate_reactants_to_the_saddle_without_tunnelling": {"enthalpy_at_298_K_kJ_per_mol": {"ωB97M-V": 178.4, "PBE0-D3(BJ)": 170.8, "r²SCAN-D4": 154.5, "ωB97M(2)": 188.9, "CCSD(T)": 194.9}, "agreement": "The 5 values agree on its sign. They span 40 kJ/mol, or 23% of ωB97M-V's.", "its_parts_kJ_per_mol": {"ωB97M-V electronic energy": 193.8, "spin–orbit shift": 0.0, "PBE0-D3(BJ) zero-point energy": -17.7, "heating to 298 K": 2.3}, "PBE0-D3(BJ)_entropy_at_298_K_J_per_mol_K": 21, "ωB97M-V_Gibbs_energy_at_1_bar_kJ_per_mol": {"298 K": 172, "500 K": 169, "700 K": 167}, "D3(BJ)_dispersion's_part_of_PBE0's_value_kJ_per_mol": 1.6}, "saddle_in_PBE0-D3(BJ)": {"imaginary_wavenumber_cm⁻¹": 631, "breaking": [{"bond": "C–H", "length_Å": 1.172, "order": 0.66}, {"bond": "S–C", "length_Å": 3.046, "order": 0.15}], "forming": [{"bond": "S–H", "length_Å": 2.103, "order": 0.16}], "moving_hydrogen's_intrinsic_charge_e": 0.26, "centre's_intrinsic_charge_e": 0.99, "atoms_Å": "Si 0.000 0.000 0.000; Cl -0.614 -0.257 -1.940; Cl -1.639 -0.494 1.167; Cl 1.323 -1.582 0.331; C 1.778 2.536 3.624; C 1.984 1.157 3.161; C 3.106 0.845 2.351; C 1.056 0.109 3.591; S 0.773 1.813 0.444; H 2.282 2.609 4.600; H 0.727 2.773 3.768; H 2.251 3.259 2.962; H 2.512 1.074 1.366; H 3.925 1.559 2.368; H 3.389 -0.201 2.293; H 1.347 -0.145 4.622; H 1.141 -0.794 2.989; H 0.025 0.458 3.618"}}, "rates": {"method": "Transition-state theory for this one path, with no tunnelling or recrossing. It's capped where the step or its reverse would outrun the collisions of hard spheres 5 Å across. It's the forward rate alone, in the high-pressure limit, so a small molecule at a reactor's pressure can be far slower, and a surface far faster. The rates aren't checked against measurements, and an error of 10 kJ/mol changes one 8-fold at 300 °C. The methods share their entropies, whose error can be tenfold too, and isn't in the spread.", "200 °C": {"log10_of_the_rate_per_s": {"ωB97M-V": -5.7, "PBE0-D3(BJ)": -4.9, "r²SCAN-D4": -3.1, "ωB97M(2)": -6.9, "CCSD(T)": -7.5}, "spread_across_methods_in_powers_of_ten": 4.5, "in_ωB97M-V": {"set_by": "the saddle", "ΔH_kJ_per_mol": 179, "log10_of_the_prefactor_of_exp(−ΔH/RT)_per_s": 14.0}}, "300 °C": {"log10_of_the_rate_per_s": {"ωB97M-V": -2.2, "PBE0-D3(BJ)": -1.5, "r²SCAN-D4": -0.1, "ωB97M(2)": -3.2, "CCSD(T)": -3.7}, "spread_across_methods_in_powers_of_ten": 3.7, "in_ωB97M-V": {"set_by": "the saddle", "ΔH_kJ_per_mol": 179, "log10_of_the_prefactor_of_exp(−ΔH/RT)_per_s": 14.0}}, "400 °C": {"log10_of_the_rate_per_s": {"ωB97M-V": 0.2, "PBE0-D3(BJ)": 0.8, "r²SCAN-D4": 2.1, "ωB97M(2)": -0.6, "CCSD(T)": -1.1}, "spread_across_methods_in_powers_of_ten": 3.1, "in_ωB97M-V": {"set_by": "the saddle", "ΔH_kJ_per_mol": 178, "log10_of_the_prefactor_of_exp(−ΔH/RT)_per_s": 14.0}}}, "species": [{"species": "SiCl3(StBu)", "name": "(tert-butanethiolato)trichlorosilane", "formula": "C4H9Cl3SSi", "spin": "singlet", "starts_relaxed": {"by the learned potential": 24, "by DFT, until clearly higher": 2}, "in_PBE0-D3(BJ)": {"bonds_to_the_centre": [{"ligand": "Cl", "count": 3, "distances_Å": {"Si–Cl": 2.041}, "bond_order": 0.87, "relaxed_force_constant_N_per_m": 279, "ligand's_intrinsic_charge_e": -0.3}, {"ligand": "StBu", "count": 1, "distances_Å": {"Si–S": 2.092}, "bond_order": 1.01, "relaxed_force_constant_N_per_m": 267, "ligand's_intrinsic_charge_e": -0.12}], "angles_degrees": {"Cl–Si–Cl": [106, 108, 109], "Cl–Si–S": [105, 115]}, "centre's_charge_e": {"intrinsic": 1.02, "Bader": 2.87}, "dipole_moment_D": 3.01, "highest_filled_level_eV": -7.52, "orbital_gap_eV": 6.83, "zero_point_energy_kJ_per_mol": 341.3, "entropy_at_298_K_J_per_mol_K": 466, "strongest_harmonic_infrared_bands_[cm⁻¹,km/mol]": [[580, 139], [595, 199], [620, 149], [1185, 74], [3048, 58]], "atoms_Å": "Si 0.000 0.000 0.000; Cl -1.030 -1.639 0.649; Cl 1.688 -0.713 -0.905; Cl -1.148 0.940 -1.391; C 1.480 -0.664 2.931; C 1.652 0.813 2.632; C 1.430 1.636 3.894; C 3.024 1.103 2.045; S 0.343 1.453 1.465; H 1.670 -1.284 2.054; H 0.478 -0.884 3.300; H 2.201 -0.954 3.700; H 0.451 1.435 4.331; H 1.506 2.706 3.691; H 2.197 1.375 4.627; H 3.190 0.546 1.124; H 3.143 2.165 1.832; H 3.792 0.808 2.766"}}, {"species": "SiCl3(SH)", "name": "trichloro(sulfanyl)silane", "formula": "HCl3SSi", "spin": "singlet", "starts_relaxed": {"by the learned potential": 24, "by DFT, until clearly higher": 3}, "in_PBE0-D3(BJ)": {"bonds_to_the_centre": [{"ligand": "Cl", "count": 3, "distances_Å": {"Si–Cl": 2.028}, "bond_order": 0.9, "relaxed_force_constant_N_per_m": 301, "ligand's_intrinsic_charge_e": -0.29}, {"ligand": "SH", "count": 1, "distances_Å": {"Si–S": 2.105}, "bond_order": 0.98, "relaxed_force_constant_N_per_m": 265, "ligand's_intrinsic_charge_e": -0.17}], "angles_degrees": {"Cl–Si–Cl": [107, 110], "Cl–Si–S": [106, 112]}, "centre's_charge_e": {"intrinsic": 1.05, "Bader": 2.88}, "dipole_moment_D": 1.06, "highest_filled_level_eV": -8.22, "orbital_gap_eV": 7.41, "zero_point_energy_kJ_per_mol": 40.4, "entropy_at_298_K_J_per_mol_K": 365, "strongest_harmonic_infrared_bands_[cm⁻¹,km/mol]": [[201, 5], [213, 24], [598, 445], [774, 20], [2696, 5]], "atoms_Å": "Si 0.000 0.000 0.000; Cl 0.615 -1.781 -0.751; Cl -0.636 1.195 -1.517; Cl 1.569 0.941 0.887; S -1.540 -0.442 1.365; H -1.731 0.853 1.672"}}, {"species": "Me2C=CH2", "name": "isobutene", "formula": "C4H8", "smiles": "C=C(C)C", "spin": "singlet"}], "run_times": ["search over shapes, conformers and spins, with the learned potential OrbMol-v2, 3 runs (6 to 18 atoms): 18 to 72 s each on 4 vCPUs (AMD EPYC, Intel Xeon).", "PBE0-D3(BJ) relaxations and vibrations, in the DFT code (18 atoms): 239 s on 8 vCPUs (AMD EPYC).", "single points in four functionals, with PBE0's charges and bond orders, in the DFT code, 2 runs (18 atoms): 169 to 188 s each on 8 vCPUs (AMD EPYC).", "PBE0-D3(BJ) relaxations and vibrations, in the DFT code, 2 runs (6 to 12 atoms): 16 to 258 s each on 4 vCPUs (AMD EPYC).", "single points in four functionals, with PBE0's charges and bond orders, in the DFT code, 2 runs (6 to 12 atoms): 53 to 54 s each on 4 vCPUs (AMD EPYC).", "CCSD(T) in a triple-zeta basis, and MP2 in a quadruple-zeta one, in the DFT code, 2 runs (18 atoms): 347 to 398 s each on 32 vCPUs (AMD EPYC).", "CCSD(T) in a triple-zeta basis, and MP2 in a quadruple-zeta one, in the DFT code, 2 runs (6 to 12 atoms): 16 to 31 s each on 8 vCPUs (AMD EPYC).", "search for the saddle point, with the learned potential OrbMol-v2 (18 atoms): 335 s on 4 vCPUs (AMD EPYC).", "PBE0-D3(BJ) saddle search and vibrations, in the DFT code (18 atoms): 168 s on 8 vCPUs (AMD EPYC)."]}